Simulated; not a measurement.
{"title": "Dissociative adsorption, on bare monoclinic ZrO₂(-111): HfCl₄ dissociates at its bond to Cl", "sort": "dissociative adsorption", "process": "Steps of this sort occur in chemical vapour and atomic layer deposition. These molecules and this surface are one of many combinations that were calculated for comparison, and need not be a working process.", "equation": "HfCl₄ → HfCl₃* + Cl*", "notation": "A star marks what is bound to the surface.", "surface": "bare monoclinic ZrO₂(-111)", "molecules": ["HfCl₄, hafnium tetrachloride"], "series": [{"series": "on several surfaces: HfCl₄ dissociates at its bond to Cl", "what_changes": "the surface", "here": "bare monoclinic ZrO₂(-111)"}, {"series": "on bare monoclinic ZrO₂(-111): MCl₄ dissociates at its bond to Cl", "what_changes": "the central atom M", "here": "Hf"}, {"series": "on bare monoclinic ZrO₂(-111): HfL₄ dissociates at its bond to L", "what_changes": "the ligand L", "here": "Cl"}, {"series": "on bare monoclinic ZrO₂(-111): HfCl₄ loses one Cl after another, the first as it arrives from the gas", "what_changes": "the number of ligands already lost", "here": 0}], "method": {"slab": "The slab was cut from the bulk crystal, with 3 trilayers, of which the lowest is held. Its back is bare and relaxed. The cell has r²SCAN+rVV10's own lattice constants. For this record DFT relaxed all but the 36 held atoms of the slab's 108 (Zr₃₆O₇₂), in a periodic cell of 11.97 by 12.18 Å at 114° (1.33 nm²) that is 25 Å high.", "dft": "Plane-wave PAW DFT in our DFT code, with a cutoff of 540 eV (around which the plane waves fade out), the Γ point alone, Gaussian smearing of 0.01 eV and a dipole correction. Each gas is one molecule in a box, at the same cutoff. Structures were converged on r²SCAN+rVV10's own forces, to 0.03 eV/Å unless a doubt says otherwise, by our optimiser, in which a learned potential only chooses the next point. Each energy is then a single point with a search for lower electronic states, magnetic ones included. The values in HSE06-D3(BJ), rev-vdW-DF2, RPBE and ωB97M-V are such single points on r²SCAN+rVV10's structures, and not those methods' own minima or saddles. RPBE has no dispersion term, so can put a state that dispersion binds, as it does a large adsorbed molecule, far too high.", "search": "Paths were searched with the potential PET-MAD (PET-MAD-S 1.6, learned from r²SCAN without spin), with D3(BJ) added. From 16 choices of reacting atoms it relaxed 196 poses with the bonds half made, tried to climb from 23 of them to saddles, and drove the bonds from 20 other starts, and found 21 paths, repeats included. The choices were of these sorts: with the molecule's Hf brought to an O atom bonded to two Zr, and its Cl to a Zr atom bonded to six O, across the bond between those; with the molecule's Hf brought to an O atom bonded to two Zr, and its Cl to a Zr atom bonded to six O; with the molecule's Hf brought to an O atom bonded to three Zr, and its Cl to a Zr atom bonded to six O, across the bond between those; with the molecule's Hf brought to an O atom bonded to three Zr, and its Cl to a Zr atom bonded to six O; with the molecule's Hf brought to an O atom bonded to four Zr, and its Cl to a Zr atom bonded to six O; with the molecule's Hf brought to an O atom bonded to four Zr, and its Cl to a Zr atom bonded to six O, across the bond between those. A second learned potential made 138 further searches for saddles and relaxed 200 poses of the adsorbed gas. The path that is given began as the second potential's proposal. 5 of the lowest paths were then tried in DFT. The record gives one that runs downhill from the gas if there is one, and otherwise the lowest, preferring those without side reactions. Each saddle has a negative curvature in DFT, and was followed down on both sides. A lower path, or another reaction altogether, may exist. Any barrier between the gas and the path's start wasn't searched for in DFT.", "zero_point_terms": "They are harmonic, from the vibrations of 13 atoms at and around the reacting bonds, with all the others held. Each is for r²SCAN+rVV10's own states, and needn't suit a method whose value is between others.", "warnings": "The optimiser's points go through the program's interface for dynamics, which can warn of a trajectory's energy whenever the search jumps to an unrelated structure. A real change of electronic state at a given structure shows against its single point, and is then listed as a doubt."}, "known_errors": ["This sort of step missed our check against measurements. Against 2 measured activation energies of water's and methanol's sticking on Si(001), with zero-point terms added, r²SCAN+rVV10 was off by 0.45 eV on average (123% of their mean size), and too low in each. On the same structures the error was 0.27 eV (74%) in HSE06-D3(BJ), 0.33 eV (92%) in rev-vdW-DF2, 0.15 eV (40%) in RPBE. An apparent activation energy of sticking is only a rough measure of the saddle's energy from the gas. No precursor was checked.", "In 97 random steps of this kind, searched with one potential, a second search with twice the tries found a path more than 0.1 eV lower, or one with no barrier, in 16, where barriers averaged 0.9 eV. Three slower ones hadn't ended, and neither search can find a mechanism that wasn't among its routes.", "On our structures, mostly of non-metals, VASP's single points repeated 133 of r²SCAN+rVV10's barriers to 0.008 eV on average (1% of their mean size), and 159 reaction energies to 0.012 eV (1%). A finer k-mesh moved such values by under 0.01 eV on average (under 1%), and by 0.17 eV at most.", "Energies are electronic ones, extrapolated to no smearing, with no zero-point, thermal or entropy terms and no spin–orbit coupling. They hold for this slab and coverage, and the slab's size wasn't varied for this case."], "reacting_bonds": {"site_and_mechanism": "with the molecule's Hf brought to an O atom bonded to two Zr, and its Cl to a Zr atom bonded to six O, across the bond between those", "bonds_to_form": ["Hf109–O107", "Cl110–Zr97"], "bonds_to_break": ["Hf109–Cl110"], "bonds_free_to_break_or_stay": ["O107–Zr97"]}, "outcome": "One saddle was found on the path.", "values": [{"quantity": "barrier", "definition": "The energy of the saddle less that of the path's start.", "eV": null}, {"quantity": "saddle's energy from the gas", "definition": "The energy of the saddle less that of the reactants apart. It's negative where the saddle lies below the gas's level.", "eV": null}, {"quantity": "reverse barrier", "definition": "The energy of the saddle less that of the path's end.", "eV": null}, {"quantity": "adsorption energy", "definition": "The energy of the path's start less that of the reactants apart. It's negative where the gas binds, before it reacts. Only places near the reacting sites were searched.", "eV": {"r²SCAN+rVV10": -3.42, "HSE06-D3(BJ)": -3.71, "rev-vdW-DF2": -2.88, "RPBE": -1.01, "ωB97M-V": -3.7}, "agreement": "The slab's 4 methods with dispersion agree on the sign, and span 0.83 eV, or 24% of r²SCAN+rVV10's value. RPBE, without dispersion, has the same sign as r²SCAN+rVV10.", "zero_point_term_to_add_eV": {"r²SCAN+rVV10": 0.03}}, {"quantity": "reaction energy", "definition": "The energy of the path's end less that of the reactants apart. It's negative where the step releases energy. The product is the minimum in which this path ends, and may not be the lowest.", "eV": {"r²SCAN+rVV10": -3.05, "HSE06-D3(BJ)": -3.42, "rev-vdW-DF2": -2.56, "RPBE": -0.9, "ωB97M-V": -3.25}, "agreement": "The slab's 4 methods with dispersion agree on the sign, and span 0.86 eV, or 28% of r²SCAN+rVV10's value. RPBE, without dispersion, has the same sign as r²SCAN+rVV10.", "zero_point_term_to_add_eV": {"r²SCAN+rVV10": 0.04}}, {"quantity": "reaction energy to the lowest product found", "definition": "The same equation's energy, to the lowest product of a separate search over sites and conformers, which a learned potential proposed and DFT relaxed. No path to that product was calculated. This case's series take this value. Its route or site, before it relaxed: with the molecule's Hf brought to an O atom bonded to two Zr, and its Cl to a Zr atom bonded to six O, across the bond between those. In it Zr97 is bonded to O73, O94, O76, O103, O100, O107 and Cl110; O107 is bonded to Hf109, Zr83 and Zr97; Hf109 is bonded to O107, O104, Cl111, Cl113 and Cl112; Cl110 is bonded to Zr90 and Zr97.", "eV": {"r²SCAN+rVV10": -3.41, "HSE06-D3(BJ)": -3.71, "rev-vdW-DF2": -2.9, "RPBE": -1.04, "ωB97M-V": -3.65}, "agreement": "The slab's 4 methods with dispersion agree on the sign, and span 0.81 eV, or 24% of r²SCAN+rVV10's value. RPBE, without dispersion, has the same sign as r²SCAN+rVV10."}], "notes": ["No rate is given, since the barrier or the vibrations that were calculated don't support one."], "states": {"about": "All of these are r²SCAN+rVV10's, unless a key names another method. An atom's number is its place in the cell, and a bonded neighbour is any atom within about 1.3 times the sum of the covalent radii, which at a saddle can be a mere contact. Energies count from the surface before the step, with any arriving gas far away. An imaginary wavenumber is from DFT's curvature along a direction that the optimiser's model gave, so its size is a lower limit. A slab's gap and edges are those of the whole thin slab at its k-points, surface states and underside included, so they aren't the material's own. Where a molecule has no bound empty level, its LUMO is a state of its box. The dipole is the whole cell's, and is positive where its positive end is on top.", "in_order": [{"state": "the surface before the step", "is": "a minimum", "lengths_Å": {"O107–Zr97": 1.98}, "bonded_neighbours_Å": {"Zr97": "O107 1.98, O73 2.00, O94 2.13, O76 2.26, O103 2.27, O100 2.28", "O107": "Zr97 1.98, Zr83 1.98"}, "bader_charges_e": {"Zr97": 2.65, "O107": -1.21}, "gap_eV": {"r²SCAN+rVV10": 4.17, "HSE06-D3(BJ)": 5.26}, "band_edges_from_the_vacuum_eV": {"r²SCAN+rVV10": {"highest_filled": -6.88, "lowest_empty": -2.71}, "HSE06-D3(BJ)": {"highest_filled": -7.57, "lowest_empty": -2.31}}, "dipole_e_Å": 0.0}, {"state": "the arriving gas", "is": "a molecule of HfCl₄", "lengths_Å": {"Hf109–Cl110": 2.3}, "bonded_neighbours_Å": {"Hf109": "Cl111 2.30, Cl110 2.30, Cl112 2.30, Cl113 2.30", "Cl110": "Hf109 2.30"}, "bader_charges_e": {"Hf109": 2.39, "Cl110": -0.6}, "homo_lumo_gap_eV": {"r²SCAN+rVV10": 5.88, "HSE06-D3(BJ)": 6.82}}, {"state": "the path's start", "is": "a minimum", "energy_eV": -3.42, "lengths_Å": {"Hf109–O107": 1.99, "Cl110–Zr97": 5.27, "Hf109–Cl110": 2.34, "O107–Zr97": 2.24}, "bonded_neighbours_Å": {"Zr97": "O73 2.00, O94 2.05, O76 2.15, O103 2.21, O107 2.24, O100 2.26", "O107": "Hf109 1.99, Zr83 2.16, Zr97 2.24", "Hf109": "O107 1.99, O104 2.10, Cl110 2.34, Cl111 2.53, Cl113 2.53, Cl112 2.73", "Cl110": "Hf109 2.34"}, "bader_charges_e": {"Zr97": 2.68, "O107": -1.31, "Hf109": 2.54, "Cl110": -0.63, "sum over the atoms from the gas": -0.21}, "gap_eV": {"r²SCAN+rVV10": 4.13, "HSE06-D3(BJ)": 5.21}, "dipole_e_Å": -0.69, "other_bonds_since_the_reactants": "Zr88–Cl112, Zr89–Cl111, Zr92–Cl113, Zr98–Cl112 and O104–Hf109 formed"}, {"state": "the saddle", "is": "a saddle", "energy_eV": -2.57, "lengths_Å": {"Hf109–O107": 1.94, "Cl110–Zr97": 3.07, "Hf109–Cl110": 2.61, "O107–Zr97": 2.14}, "angles_deg": {"Cl110–Hf109–O107": 71, "Zr97–O107–Hf109": 139, "Hf109–Cl110–Zr97": 84, "O107–Zr97–Cl110": 59}, "imaginary_wavenumber_per_cm": 71, "bonded_neighbours_Å": {"Zr97": "O94 2.06, O73 2.09, O107 2.14, O103 2.20, O76 2.21, O100 2.27, Cl110 3.07", "O107": "Hf109 1.94, Zr83 2.04, Zr97 2.14", "Hf109": "O107 1.94, O104 2.22, Cl112 2.34, Cl113 2.57, Cl111 2.59, Cl110 2.61", "Cl110": "Hf109 2.61, Zr97 3.07"}, "bader_charges_e": {"Zr97": 2.7, "O107": -1.28, "Hf109": 2.55, "Cl110": -0.7, "sum over the atoms from the gas": -0.18}, "gap_eV": {"r²SCAN+rVV10": 3.73, "HSE06-D3(BJ)": 4.7}, "dipole_e_Å": -0.76, "other_bonds_since_the_reactants": "Zr89–Cl111, Zr92–Cl113 and O104–Hf109 formed"}, {"state": "the path's end", "is": "a minimum", "energy_eV": -3.05, "lengths_Å": {"Hf109–O107": 1.95, "Cl110–Zr97": 2.44, "Hf109–Cl110": 4.14, "O107–Zr97": 2.26}, "bonded_neighbours_Å": {"Zr97": "O94 2.07, O73 2.18, O76 2.19, O103 2.21, O107 2.26, O100 2.35, Cl110 2.44", "O107": "Hf109 1.95, Zr83 2.11, Zr97 2.26", "Hf109": "O107 1.95, O104 2.03, Cl112 2.31, Cl111 2.48, Cl113 2.53", "Cl110": "Zr97 2.44"}, "bader_charges_e": {"Zr97": 2.67, "O107": -1.28, "Hf109": 2.51, "Cl110": -0.67, "sum over the atoms from the gas": -0.15}, "gap_eV": {"r²SCAN+rVV10": 3.59, "HSE06-D3(BJ)": 4.54}, "dipole_e_Å": -0.68, "other_bonds_since_the_reactants": "Zr89–Cl111, Zr92–Cl113 and O104–Hf109 formed"}]}, "structures": {"about": "Positions in Å of the reacting groups and the atoms that hold them, with the vacuum along +z. The slab is periodic in its plane, so two bonded atoms may be printed a cell apart. The minima and saddles are r²SCAN+rVV10's.", "the path's start": "O73 0.39 10.12 12.32; O76 -2.35 11.01 12.67; Zr83 2.13 9.16 13.12; Zr88 2.07 5.79 13.47; Zr89 2.71 13.15 13.45; Zr92 5.23 10.78 13.70; O94 0.72 12.53 13.62; Zr97 -0.57 10.95 13.87; Zr98 5.16 7.16 14.01; O100 -1.73 9.06 14.29; O103 -1.66 12.81 14.37; O104 3.81 9.31 14.41; O107 1.20 10.01 14.87; Hf109 2.75 9.95 16.11; Cl110 1.97 9.59 18.28; Cl111 2.45 12.46 16.10; Cl112 2.77 7.22 15.94; Cl113 5.17 10.62 16.50", "the saddle": "O73 0.33 10.05 12.34; O76 -2.38 11.01 12.70; Zr83 2.14 9.15 13.11; Zr88 2.04 5.76 13.39; Zr89 2.70 13.17 13.44; Zr92 5.17 10.75 13.76; O94 0.68 12.55 13.60; Zr97 -0.58 10.96 13.98; Zr98 5.18 7.15 13.97; O100 -1.75 9.04 14.29; O103 -1.68 12.83 14.37; O104 3.67 9.27 14.56; O107 1.24 10.09 14.68; Hf109 2.50 10.28 16.15; Cl110 0.10 10.93 16.97; Cl111 2.50 12.87 16.05; Cl112 2.46 8.37 17.50; Cl113 4.98 10.84 16.50", "the path's end": "O73 0.35 10.01 12.39; O76 -2.38 11.02 12.73; Zr83 2.08 9.15 13.16; Zr88 2.03 5.77 13.38; Zr89 2.68 13.15 13.45; Zr92 5.24 10.76 13.70; O94 0.69 12.55 13.64; Zr97 -0.63 11.00 14.06; Zr98 5.17 7.15 13.96; O100 -1.74 8.94 14.16; O103 -1.68 12.94 14.28; O104 3.74 9.16 14.60; O107 1.29 10.12 14.86; Hf109 2.82 10.20 16.07; Cl110 -1.25 10.91 16.41; Cl111 2.44 12.65 16.19; Cl112 2.30 8.79 17.84; Cl113 5.24 10.82 16.42"}, "run_times": ["search for the step's paths with the learned potential PET-MAD and D3(BJ) (113 atoms): 4,700 s on 16 vCPUs (AMD EPYC).", "first guesses at the step's saddles with the learned potential PET-MAD and D3(BJ) (113 atoms): 506 s on 16 vCPUs (AMD EPYC).", "searches for saddles and their ends with a learned potential, and not DFT, 3 runs (113 atoms): 7 to 120 s each on one shared H100.", "turning groups about their bonds, with no energies: 2 s on 4 vCPUs (AMD EPYC).", "relaxations with a learned potential, and not DFT, 2 runs (113 atoms): 36 to 54 s each on one shared H100.", "checks of the proposed structures with the learned potential PET-MAD and D3(BJ), 2 runs (113 atoms): 20 to 243 s each on 8 vCPUs (AMD EPYC).", "r²SCAN+rVV10 relaxation in our DFT code, with the learned potential PET-MAD choosing the steps, 7 runs (108 to 113 atoms): 48 to 143 s each on 16 vCPUs (AMD EPYC).", "r²SCAN+rVV10 single point in our DFT code, with a search for lower electronic states, 10 runs (108 to 113 atoms): 62 to 129 s each on 16 vCPUs (AMD EPYC, Intel Xeon).", "r²SCAN+rVV10 relaxation of a molecule in our DFT code, with the learned potential PET-MAD choosing the steps (5 atoms): 17 s on 8 vCPUs (AMD EPYC).", "r²SCAN+rVV10 single point of a molecule in our DFT code, with a search for lower electronic states (5 atoms): 31 s on 8 vCPUs (AMD EPYC).", "r²SCAN+rVV10 search for saddles and their ends in our DFT code, with the learned potential PET-MAD choosing the steps (113 atoms): 2,212 s on 16 vCPUs (AMD EPYC).", "search for the lowest product with the learned potential PET-MAD and D3(BJ) (113 atoms): 886 s on 16 vCPUs (AMD EPYC).", "rev-vdW-DF2 single point in our DFT code, with a search for lower electronic states, 2 runs (108 to 113 atoms): 41 to 61 s each on 16 vCPUs (AMD EPYC).", "RPBE single point in our DFT code, with a search for lower electronic states, 2 runs (108 to 113 atoms): 35 to 36 s each on 16 vCPUs (AMD EPYC).", "HSE06-D3(BJ) single point in our DFT code, with a search for lower electronic states, 2 runs (108 to 113 atoms): 14 to 18 s each on one H200.", "ωB97M-V single point in our DFT code, with a search for lower electronic states, 2 runs (108 to 113 atoms): 30 to 40 s each on one H200.", "rev-vdW-DF2 single point of a molecule in our DFT code, with a search for lower electronic states (5 atoms): 22 s on 8 vCPUs (AMD EPYC).", "RPBE single point of a molecule in our DFT code, with a search for lower electronic states (5 atoms): 8 s on 8 vCPUs (AMD EPYC).", "HSE06-D3(BJ) single point of a molecule in our DFT code, with a search for lower electronic states (5 atoms): 24 s on 8 vCPUs (AMD EPYC).", "ωB97M-V single point of a molecule in our DFT code, with a search for lower electronic states (5 atoms): 49 s on 8 vCPUs (AMD EPYC).", "rev-vdW-DF2 single points on 3 structures in our DFT code, with a search for lower electronic states (113 atoms): 171 s on 16 vCPUs (AMD EPYC).", "RPBE single points on 3 structures in our DFT code, with a search for lower electronic states (113 atoms): 150 s on 16 vCPUs (AMD EPYC).", "HSE06-D3(BJ) single points on 3 structures in our DFT code, with a search for lower electronic states (113 atoms): 48 s on one H200.", "ωB97M-V single points on 3 structures in our DFT code, with a search for lower electronic states (113 atoms): 112 s on one H200.", "r²SCAN+rVV10 force constants by finite differences in our DFT code, 4 runs (108 to 113 atoms): 297 to 870 s each on 16 vCPUs (AMD EPYC).", "r²SCAN+rVV10 force constants by finite differences in our DFT code (5 atoms): 82 s on 8 vCPUs (AMD EPYC)."]}